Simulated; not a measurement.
{"formula": "BeI2", "space_group": "Ibam", "property": "point defect", "of": {"defect": "Al on Be's site"}, "method": {"name": "HSE06 supercell at one k-point, with the atoms held where r²SCAN+rVV10 left them after a search in PBEsol, and corrected for its size", "program": "VASP 6.6.1, with our DFT code for the band gap and the permittivities, and pydefect 0.10.1 for the correction"}, "notes": ["Charges from +1 to −1 were calculated, in a supercell of 48 atoms whose images lie 12.0 Å apart. There, at one mean-value k-point, away from Γ, VASP relaxed eleven defect structures with PBEsol, and then, with r²SCAN+rVV10, the best at each charge that the defect held. A relaxation stops, often at its first step in the second functional, once it is predicted to gain under 4 meV more in the first or 8 meV in the second, and that gain is counted. One that runs out of steps may have up to 50 meV left. The size correction (after Kumagai and Oba) uses a static permittivity of 4.0 to 6.1 by axis.", "The remaining notes are on the crystal's structure and ground state.", "A real form can lie above another if it is made at high pressure or temperature. DFT can also misrank two forms, as r²SCAN puts rutile above anatase, and hcp Co above bcc.", "The gap of a halide in r²SCAN+rVV10 is typically 25 to 35% too narrow, by our tests.", "With spin–orbit coupling a gap in r²SCAN+rVV10 is usually too narrow, so it needn't be nearer the real one than the gap without."], "caution": "Some of these results are doubtful; see the notes after them.", "values": {"host_band_gap_eV": 4.78, "stable_charges": [1, -1], "further_charges_may_be_stable": true, "transition_levels": [{"charges": "+1/-1", "above_valence_band_eV": 2.97, "below_conduction_band_eV": 1.81}]}, "structure": {"cell": {"a": 5.985, "b": 11.329, "c": 6.01}, "sites": [["Be", "4a", 0, 0, 0.25], ["I", "8j", 0.224, 0.1186, 0]], "relaxed_in": "r²SCAN+rVV10", "starting_structure": "a measured one from the Crystallography Open Database"}, "ground_state": {"method": "r²SCAN+rVV10", "program": "our DFT code", "energy_above_hull_meV_per_atom": 13, "magnetic_order": "none"}, "notes_on_the_results": {"notes": ["VASP then ran HSE06 on three of the defect's structures and on the perfect cell, with the atoms held. Those are the states that were stable in r²SCAN or might become so, and the hybrid hasn't tested any other charge. The valence-band top is the perfect cell's highest level, moved by r²SCAN's step from its k-point to the true top, and the gap of 4.8 eV is HSE06's by our DFT code. These values leave out spin–orbit coupling, which narrows the ground state's gap by 0.34 eV.", "As the Fermi level rises through the gap, the defect's charge goes from +1 to −1. (+1/−1) lies 2.97 eV above the valence-band top and 1.81 eV below the conduction-band bottom. It takes more than one electron at once, but there the charge 0 lies 0.01 eV higher, so near that a negative U isn't shown.", "Counting from the valence-band top, the study from r²SCAN+rVV10's energies, in the same gap, has (+1/0) at 2.93 eV; (0/−1) at 3.15 eV.", "At a charge of +1, it has 4 I at 2.55 Å, where Be had 4 I at 2.42 Å. At a charge of −1, it has 5 I at 2.87 to 3.44 Å and 1 Be at 2.98 Å, where Be had 4 I at 2.42 Å and 1 Be at 3.01 Å (of which 1 I is now 4.89 Å away), and lies 2.2 Å off the site.", "At a charge of −1 it has moved so far that it is really an interstitial beside a vacancy. Only the nearest neighbours are listed, so longer bonds may be left out.", "HSE06 often makes so wide a gap too narrow, by a few tenths of an eV or, in the widest, by over 2 eV, so levels may lie further from one edge or both than is given, and one just inside the true gap may be missed.", "The remaining notes are on the crystal's structure and ground state.", "The crystal lies 13 meV per atom above another structure of this formula, a measured one (COD 1526855) in space group I4_1/acd."], "on_the_method": {"known_error": "Twenty donors' levels were 0.13 eV from measured ones on average, but the eight deeper than 0.1 eV were 0.3 off and the worst 1.2."}}, "run_times": {"this_property": ["Our DFT code, r²SCAN single point, 2 runs (6 atoms): 6 s (48 k-points) and 10 s (200 k-points) on 4 vCPUs (AMD EPYC).", "Our DFT code, r²SCAN single point with band energies, 3 runs (6 atoms, 48 k-points): from 6 s (bands at 11 k-points) to 11 s (bands at 77 k-points) on 4 vCPUs (AMD EPYC), summing to 24 s.", "Our DFT code, HSE06 single point with band energies (6 atoms, 32 k-points, bands at 4 k-points): 47 s on 16 vCPUs (Intel Xeon).", "Our DFT code, r²SCAN single point with band energies (6 atoms, 5×5×5 k-mesh, bands at 4 k-points): 6 s on 4 vCPUs (Intel Xeon).", "Our DFT code, r²SCAN DFPT Γ-point phonons, permittivity and Born charges with their ground state (6 atoms, 48 k-points, further k-points of its own for the field's response): 17 s on 16 vCPUs (Intel Xeon).", "pydefect, finite-size charge corrections, 12 runs: 1 to 3 s each on 4 vCPUs (AMD EPYC), summing to 20 s.", "Its runs, timed or not, include those on the perfect crystal, and the semilocal search for the defect's structures."]}}